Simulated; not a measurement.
{"series": "one dangling bond's passivants (at H83, a dangling bond on N, backed by two Si) in a stack of SiO₂ on Si₃N₄, by the passivant", "what_changes": "the passivant", "about": "These values are gathered from the members' own records, and the series may have further members that aren't given here. A pair of members is compared in the methods that have both. The methods disagree on it if two put it in opposite orders, each by more than any stated margin, and it's otherwise too close to tell if one is within that margin. Signs are counted likewise. A percentage is null where the mean size is within the margin. Agreement between methods doesn't show that they're right.", "quantities": [{"quantity": "the energy that passivation takes up, in eV, with atoms exchanged with their elements and the Fermi level at mid-gap in amorphous Si₃N₄", "methods_and_checks": ["Plane-wave PAW DFT, with waves that fade out about a cutoff of 510 eV and end at 561, the one k-point (¼, ¼, ¼) and 0.01 eV of Gaussian smearing. The meta-GGA r²SCAN and the screened hybrid HSE06 each relaxed all the atoms, at a fixed lattice. The learned potential PET-MAD proposed the forms. Each defect is in its lowest held charge, and a group such as OH is whole unless a note says otherwise. A layer's band edges are calculated apart, in the same functional on a k-mesh, and lined up by the potential at its inner atoms. They are the bulk material's, and lack a thin layer's confinement, though a monolayer's are those of the lone sheet. A crystal's have r²SCAN's shift from spin–orbit coupling, which nothing else has, and a glass's lie in the tails of its bands. Against 10 measured activation energies of H₂'s reaction with dangling bonds and of the H's loss, with zero-point terms, HSE06 was 0.35 eV off on average (16% of their size). That missed our marks, but beat predicting no change between like cases. The others' mean misses were: HISS 0.36 eV (17%), r²SCAN 0.39 eV (18%). At the Si and Ge of a channel, its barriers counted from H₂ in the gas were on average 0.33 eV too low (21%), and its energies to free an H atom 0.48 eV too high (18%). Some of the measured barriers count from H₂ dissolved in the oxide, which could move that first error by 0.1 eV (6%) either way. Those are all in Si, SiGe, SiC or SiO₂, and no other material's, passivant's or step's energy was checked. r²SCAN's anharmonic X–H stretches were on average 2.6% from 12 measured ones, some of them on free surfaces. That failed our check, as it did no better between like cases than predicting no change. Against 10 measured levels of dangling bonds at Si and SiC under SiO₂, HSE06 was 0.58 eV off on average (28% of the gap). That failed our check, as it did no better between like cases than predicting no change. On Si its +1/0 levels were on average 0.31 eV too low (28%), and its 0/−1 levels 0.13 eV too high (12%). On SiC those of a C adatom over a second-layer C, which may not be the measured centre, were 2.01 eV too high (62%). Against 46 measured levels of main-group defects in bulk crystals, placed in the middle of such stacks' channels, HSE06 gave a value for 43, and was 0.13 eV off on average (7% of the gap). That missed our marks, but beat predicting no change between like cases. Against 24 measured levels of transition metals placed likewise, HSE06 was 0.18 eV off on average (13% of the gap). That passed our check. Against 9 measured levels in insulators, which are less surely assigned, HSE06 gave a value for 7, and was 0.54 eV off on average (8% of the insulator's calculated gap), mostly too low. That missed our marks, but beat predicting no change between like cases. Against 36 measured valence offsets at insulators, HSE06 was 0.73 eV off on average (36% of their size), mostly too low. That missed our marks, but beat predicting no change between like cases. HSE06's isotropic hyperfine couplings were a median of 22% from 9 measured ones. That missed our marks, but beat predicting no change between like cases. For SiO₂ on Si₃N₄, the HSE06 barrier for holes from amorphous Si₃N₄ into amorphous SiO₂, as a mean over its interfaces, is 0.28 eV (11%) under one laboratory's measurement. At the nitride's K centre (a dangling bond on Si with three N behind it), HSE06 had the neutral's spin on that Si, as measured, at 6 of 6 sites, and the measured negative U at 2 of 6 sites (with no value at 1). The mean of its two levels was 1.22 eV too low (27% of the gap). This is no independent check. "], "members": [{"member": "H", "note": "At mid-gap HSE06 has the charge −1 when bare, and 0 with the passivant.", "HSE06": -1.3, "HISS": -1.5, "r²SCAN": -1.07}, {"member": "O in place of the N", "note": "At mid-gap HSE06 has the charge −1 when bare, and 0 with the passivant.", "HSE06": -3.79, "HISS": -4.06, "r²SCAN": -3.61}], "agreement": {"margin": 0.05, "all methods": {"on_each_member's_sign": {"agree": 2, "disagree": 0}, "on_each_pair's_order": {"agree": 1, "disagree": 0}}, "HISS against HSE06": {"on_each_member's_sign": {"agree": 2, "disagree": 0}, "on_each_pair's_order": {"agree": 1, "disagree": 0}, "mean_difference": -0.235, "mean_absolute_difference_as_percent_of_the_mean_size": 9.2, "mean_absolute_difference_in_changes_between_members_as_percent_of_their_mean_size": 2.8}, "r²SCAN against HSE06": {"on_each_member's_sign": {"agree": 2, "disagree": 0}, "on_each_pair's_order": {"agree": 1, "disagree": 0}, "mean_difference": 0.205, "mean_absolute_difference_as_percent_of_the_mean_size": 8.1, "mean_absolute_difference_in_changes_between_members_as_percent_of_their_mean_size": 2.0}}}]}